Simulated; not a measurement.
{"formula": "SrSnO3", "space_group": "Pnma", "property": "infrared spectrum", "method": {"name": "r²SCAN, from the harmonic vibrations at Γ and the Born charges", "program": "dft", "known_error": "In our tests of r²SCAN on 200 measured infrared and Raman lines of 41 crystals, half of the frequencies were within 1.6% and nine in ten within 7%, soft ones worst, but no intensity was compared with a measurement."}, "notes": ["By symmetry, the optical modes are 7Ag + 5B1g + 7B2g + 5B3g, seen in Raman spectra alone; 9B1u + 7B2u + 9B3u, seen in infrared spectra alone; and 8Au, seen in neither.", "The lines are at their harmonic, transverse frequencies. Stability away from Γ wasn't calculated. Only some are described one by one, mostly the strongest. Intensities are areas, averaged over directions and for a mole of the formula as it's written. A relative one has the largest as 100, and is null where symmetry forbids the line. Brackets give the direction of the field that is absorbed. Only the main shares of the kinetic energy are given. A line with no motion named may still stretch bonds.", "The values leave out spin–orbit coupling.", "The remaining notes are on the crystal's structure and ground state.", "The gap in r²SCAN is typically 20 to 30% too narrow, by our tests."], "caution": "Some of these results are doubtful; see the notes after them.", "structure": {"cell": {"a": 5.73, "b": 8.09, "c": 5.72}, "sites": [["Sr", "4c", 0.0272, 0.25, 0.4945], ["Sn", "4a", 0, 0, 0], ["O", "4c", 0.4863, 0.25, 0.5671], ["O", "8d", 0.217, 0.5353, 0.7166]], "relaxed_in": "r²SCAN", "starting_structure": "a measured one from the Crystallography Open Database"}, "values": {"infrared_active_lines": 25, "strongest_line_cm-1": 625, "its_intensity_km_per_mol": 470, "total_intensity_km_per_mol": 3678, "highest_polar_longitudinal_frequency_cm-1": 729, "lines": [{"frequency_cm-1": 98, "symmetry": "Ag", "relative_intensity": null, "raman_active": true, "kinetic_energy": "Sr 79%, O 21%"}, {"frequency_cm-1": 242, "symmetry": "B1u (∥ c)", "relative_intensity": 50, "raman_active": false, "kinetic_energy": "O 75%, Sn 24%"}, {"frequency_cm-1": 243, "symmetry": "B2u (∥ b)", "relative_intensity": 65, "raman_active": false, "kinetic_energy": "O 62%, Sn 36%"}, {"frequency_cm-1": 277, "symmetry": "B3u (∥ a)", "relative_intensity": 89, "raman_active": false, "kinetic_energy": "O 64%, Sn 36%"}, {"frequency_cm-1": 325, "symmetry": "B1u (∥ c)", "relative_intensity": 52, "raman_active": false, "kinetic_energy": "O 65%, Sn 32%"}, {"frequency_cm-1": 326, "symmetry": "B2u (∥ b)", "relative_intensity": 69, "raman_active": false, "kinetic_energy": "O 71%, Sn 29%"}, {"frequency_cm-1": 625, "symmetry": "B3u (∥ a)", "relative_intensity": 100, "raman_active": false, "kinetic_energy": "O 95%", "motion": "stretches Sn–O"}, {"frequency_cm-1": 634, "symmetry": "B2u (∥ b)", "relative_intensity": 94, "raman_active": false, "kinetic_energy": "O 95%", "motion": "stretches Sn–O"}, {"frequency_cm-1": 641, "symmetry": "B1u (∥ c)", "relative_intensity": 86, "raman_active": false, "kinetic_energy": "O 95%", "motion": "stretches Sn–O"}, {"frequency_cm-1": 750, "symmetry": "B3g", "relative_intensity": null, "raman_active": true, "kinetic_energy": "O 100%", "motion": "stretches Sn–O"}], "all_absorbing_lines_cm-1": [107, 116, 125, 146, 149, 157, 211, 223, 234, 242, 243, 260, 264, 264, 277, 325, 326, 336, 352, 380, 450, 624, 625, 634, 641], "their_relative_intensities": [2, 7, 5, 22, 22, 17, 6, 2, 24, 50, 65, 3, 3, 8, 89, 52, 69, 50, 1, 0, 4, 1, 100, 94, 86]}, "ground_state": {"method": "r²SCAN", "program": "dft", "energy_above_hull_meV_per_atom": 0, "magnetic_order": "none"}, "notes_on_the_results": {"notes": ["The second strongest line, at 634 cm⁻¹, is 94% as strong as the strongest, so a small error could make them change places.", "The Born charges, as means over directions and each element's atoms, are 2.50 for Sr, 4.29 for Sn and −2.26 for O."]}, "run_times": {"this_property": ["r²SCAN DFPT Γ-point phonons, permittivity and Born charges with their ground state (20 atoms, 72 k-points, 288-point k-mesh for the field's response in a reduced basis): 5.2 min on 16 vCPUs (AMD EPYC)."]}}